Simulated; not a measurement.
{"formula": "RbSrHgBi", "space_group": "F-43m", "property": "relaxed structure and formation energy", "method": {"name": "r²SCAN+rVV10", "program": "dft"}, "notes": ["A learned potential took the relaxation's first steps, and DFT finished it. No distortion of lower symmetry was looked for, except any that an order of spins or orbitals brings, so the crystal may be unstable against one.", "The values with spin–orbit coupling rest on a further run, with no atom moved. All the others leave it out.", "The hull is built from a list of measured and predicted phases of these elements, in the same method. Most of those were relaxed by a learned potential and then loosely by DFT, which in a few left the potential's cell as it was.", "Without spin–orbit coupling, which lowers free atoms of Tl, Pb, Bi and Po, the cohesive energy is too high.", "Our list of phases has no other structure of this formula, so none was compared.", "Its two gaps alone don't show whether spin–orbit coupling has inverted the bands.", "Without spin–orbit coupling, the gap in r²SCAN+rVV10 of a compound of Pb, Bi or Po can be far wider than the real one, as it is in PbTe and Bi₂Te₃.", "With spin–orbit coupling a gap in r²SCAN+rVV10 is usually too narrow, unless the bands are inverted, so it needn't be nearer the real one than the gap without."], "structure": {"cell": {"a": 8.271}, "sites": [["Rb", "4a", 0, 0, 0], ["Sr", "4b", 0.5, 0.5, 0.5], ["Hg", "4c", 0.25, 0.25, 0.25], ["Bi", "4d", 0.75, 0.75, 0.75]], "relaxed_in": "r²SCAN+rVV10", "before_relaxation": {"source": "a calculated one from the Alexandria database", "space_group": "F-43m", "cell": {"a": 8.415}, "sites": [["Rb", "4a", 0, 0, 0], ["Sr", "4b", 0.5, 0.5, 0.5], ["Hg", "4c", 0.25, 0.25, 0.25], ["Bi", "4d", 0.75, 0.75, 0.75]]}}, "values": {"formation_energy_eV_per_atom": -0.659, "energy_above_hull_meV_per_atom": 37, "cohesive_energy_eV_per_atom": 2.17, "band_gap_eV": 1.04, "gap_is_direct": false, "least_direct_gap_eV": 1.16, "density_g_per_cm3": 6.84, "volume_Å3_per_atom": 35.37, "magnetic_order": "none", "formation_energy_with_spin_orbit_eV_per_atom": -0.653, "band_gap_with_spin_orbit_eV": 0.62, "least_direct_gap_with_spin_orbit_eV": 0.62, "dimensions_of_bonding": 3, "is_polar": false, "nearest_neighbours_Å": {"Rb–Bi": 3.58, "Rb–Hg": 3.58, "Sr–Hg": 3.58}, "neighbours": {"Rb": "4 Hg at 3.58 Å, 4 Bi at 3.58 Å and 6 Sr at 4.14 Å", "Sr": "4 Hg at 3.58 Å, 4 Bi at 3.58 Å and 6 Rb at 4.14 Å", "Hg": "4 Sr at 3.58 Å and 4 Rb at 3.58 Å", "Bi": "4 Rb at 3.58 Å and 4 Sr at 3.58 Å"}, "lowest_mixture_of_other_formulas": [{"formula": "RbSrBi", "space_group": "Pnma", "share_of_atoms": 0.35, "formation_energy_eV_per_atom": -0.882, "structure_is_from": "OQMD"}, {"formula": "Rb2Hg7", "space_group": "P-3m1", "share_of_atoms": 0.3, "formation_energy_eV_per_atom": -0.236, "structure_is_from": "the Materials Project"}, {"formula": "Sr4Bi3", "space_group": "Pbam", "share_of_atoms": 0.233, "formation_energy_eV_per_atom": -1.121, "structure_is_by_analogy": true}, {"formula": "Rb4HgBi2", "space_group": "R-3m", "share_of_atoms": 0.117, "formation_energy_eV_per_atom": -0.476, "structure_is_from": "OQMD"}], "energy_above_that_mixture_meV_per_atom": 37}, "notes_on_the_results": {"notes": ["The formation energy is relative to bcc Rb, fcc Sr (ferromagnetic in r²SCAN+rVV10, unlike the real metal; the moments lower that metal by about 8 meV per Sr atom), solid Hg and rhombohedral Bi.", "The Sr₄Bi₃ in the mixture lies 22 meV per atom below a measured form, which is in space group I-43d (COD 4344124).", "No moments survive from a start with parallel spins.", "The band gap is indirect, from a point near k = (0.38, 0.38, 0.38) to a point near k = (0.42, 0.01, 0.01). The least direct gap lies at L. Here k is in the reciprocal axes of the conventional cell."], "on_the_method": {"known_error": "On compounds with a large volume per atom in our tests, it missed measured formation enthalpies by 0.06 eV per atom and volumes by 1.7% on average. Its competing phases and elements may have used any of our builds. Put on one zero, their energies agreed within 0.13 meV per atom in nine of ten, but about one magnetic run in fifty ended in another state."}}, "run_times": {"relaxation_and_ground_state": ["The learned potential PET-MAD, first guess at the structure, which DFT may not use (4 atoms): 11 s on 4 vCPUs (AMD EPYC).", "r²SCAN+rVV10 single point, 2 runs (4 atoms, 4×4×4 k-mesh): 7 s and 9 s (spin-polarised) on 4 vCPUs (Intel Xeon).", "r²SCAN+rVV10 relaxation, 2 runs (4 atoms, 4 steps): 8 s (4×4×4 k-mesh) and 12 s (7×7×7 k-mesh) on 4 vCPUs (Intel Xeon).", "r²SCAN+rVV10 single point with band energies, 5 runs (4 atoms, 4×4×4 k-mesh): from 7 s (bands at 11 k-points) to 10 s (bands at 34 k-points) on 4 vCPUs (Intel Xeon), summing to 42 s.", "r²SCAN+rVV10+SOC single point with band energies (4 atoms, 4×4×4 k-mesh, bands at 10 k-points): 15 s on 4 vCPUs (Intel Xeon).", "r²SCAN+rVV10+SOC single point with band energies (4 atoms, 4×4×4 k-mesh, with a search for the band edges over many further k-points): 9 s on 16 vCPUs (Intel Xeon).", "Together these used 9.3 vCPU-minutes."]}}